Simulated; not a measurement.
{"material": "A free film of cubic P-43m (the rhombohedral R3m phase before any strain) HfO2 with (111) faces, 5 layers of cations thick, at +3% biaxial strain, bare", "series": ["A free film of cubic P-43m (the rhombohedral R3m phase before any strain) HfO2 with (111) faces, 5 layers of cations thick, bare. What changes is the strain.", "A free film of HfO2 with faces that come from the fluorite cube's {111}, 5 layers of cations thick, at +3% biaxial strain, bare. What changes is the phase and its face.", "A free film of a compound in the phase cubic P-43m (the rhombohedral R3m phase before any strain) with (111) faces, 5 layers of cations thick, at +3% biaxial strain, bare. What changes is the compound."], "method": "Plane-wave PAW DFT in VASP 6.6.1, with static nuclei and a 600 eV cutoff, on a neutral periodic film of Hf20O40 with 14 Å of vacuum and a dipole correction. It was cut from the crystal's r²SCAN+rVV10 structure (indexed on a cell of 5.063, 5.063 and 5.063 Å at 90.0°, 90.0° and 90.0°), with a face of 7.375 × 7.375 Å at 60.0°. Energies are on a 1×2 k-mesh that is shifted off Γ. Levels are on a 2×2 one with Γ, which can miss a band's edge, and so are HSE06's energies, as differences from r²SCAN+rVV10's. One-shot HSE06 is HSE06's energy and levels on r²SCAN+rVV10's orbitals, without self-consistency. There is no vibrational energy, substrate or electrode. The learned potential PET-MAD, with an electrostatic term of ours, relaxed 523 arrangements of a face on 1 cut between the layers of cations, with the inside held, and then 37 whole films. It also relaxed 3 starts made from the forms that like films take at another thickness or strain, in a smaller cell or in a like compound. With steps from PET-MAD, r²SCAN+rVV10 relaxed 4 structures, and this is the lowest that keeps the phase. The others ended -0.92, -1.63 and -1.63 eV from it. One that only DFT keeps may have little or no barrier against leaving its phase. No larger cell was searched, and no other phase unless this film or a like one fell into it. It was held to the symmetry that it was cut with. The other functionals' values are single points on that structure and on its crystal's. By our own marks, a film keeps its phase if at most a twentieth of its middle layers' bonds break, as few are new, and as vectors they lie within 0.11 Å of the crystal's on average. A bond that moves by over 1.2 Å counts as broken.", "known_errors": ["r²SCAN+rVV10's bare surface energies, as means over Wulff shapes, against 17 measured on oxides, nearly all by calorimetry on powders: 28% off on average (our mark is 25%), and 7 are too large in size; the changes between them are 79% off (mark 50%), and 37 of 49 go the right way. This missed our marks. The measurements disagree too: monoclinic ZrO2 has 3.45 J/m² by its heat of solution (Radha et al., 2009), and 1.93 by that of adsorbing water (Drazin and Castro, 2015).", "r²SCAN+rVV10's shifts of the outer atoms, against 18 from diffraction on TiO2, Al2O3, MgO and ZnO: 64% off on average (our mark is 40%), and 12 are too large in size; 16 of 18 have the right sign. This missed our marks.", "The crystals' ionisation energies in HSE06, one-shot or self-consistent, against 9 from photoemission on oxides and GaN: 7% off on average (our mark is 10%), and 3 are too large in size; the changes between them are 71% off (mark 50%), and 24 of 27 go the right way. This missed our marks.", "A search with twice the effort, from another seed, found a lower form, by over 0.02 J/m², in 0 of 40 bare films that keep their phase. The largest gain was 0.00 J/m², or 0% of their mean surface energy.", "The records give the forms so found, but a film with no such start may have missed as much.", "In PBEsol, Quantum ESPRESSO's energies for each area differ from VASP's by 1.1% on average, in 82 of our bare films.", "On average over the 348 of our bare HfO2 films that had both, one-shot HSE06 differs from self-consistent HSE06 by 0.3% in the energy for each area, +0.05 eV (+0.6%) in the ionisation energy and +0.13 eV (+2.5%) in the gap.", "Another code, our DFT code, with its own PAW files, puts the polar, antipolar and tetragonal crystals' r²SCAN+rVV10 energies over the monoclinic's within 2.1 meV per cation of VASP's, and within 3.5%."], "thickness_at_the_crystal's_density_nm": 1.41, "r²SCAN+rVV10_phase": "Of the 58 bonds that its middle has as cut, it has broken 0, and it has made 0 new. As vectors they lie 0.02 Å from the crystal's. The coordination there is 7.1. So it keeps its phase, but only while its symmetry is held. Without its symmetry, the lowest film that was found lies 1.63 eV a cell (82 meV per cation) lower in r²SCAN+rVV10, at the same lattice. Of the 58 bonds that that one's middle has as cut, it has broken 6, and it has made 4 new. As vectors they lie 0.48 Å from the crystal's. The coordination there is 6.5. So it has left its phase, as it was cut. Of the compound's crystals that we calculated, each turned and strained to fit, the nearest to its middle is polar orthorhombic (Pca2₁), with the atoms a root-mean-square 0.13 Å off, and the next is rhombohedral (R3), at 0.24 Å.", "energies": {"about": "The film's energy over that of its crystal under the same strain, for the area of its two faces, so it's their mean.", "surface_energy_J_per_m2": {"r²SCAN+rVV10": 1.726, "r²SCAN": 1.486, "PBEsol": 1.413, "LDA": 1.651, "one-shot HSE06": 1.382, "spread_as_percent_of_the_main_value": 20}, "the_compound's_usual_phase": "monoclinic (P2₁/c)", "the_film's_energy_over_that_phase's_crystal_meV_per_cation": {"r²SCAN+rVV10": 710.1, "r²SCAN": 654.6, "PBEsol": 618.7, "LDA": 690.5, "one-shot HSE06": 638.0}, "its_own_crystal's_part_of_that_meV_per_cation": {"r²SCAN+rVV10": 202.6, "r²SCAN": 217.7, "PBEsol": 203.2, "LDA": 205.1, "one-shot HSE06": 231.7}}, "r²SCAN+rVV10_stress": {"about": "The film's stress beyond its crystal's, as the mean of its two faces. It's positive where a face would shrink, and x is along the cell's first axis.", "surface_stress_N_per_m": {"xx": 5.39, "yy": 5.39, "xy": 0.0}, "the_crystal's_own_GPa": {"xx": 8.18, "yy": 8.18, "xy": 0.0}}, "r²SCAN+rVV10_polarisation": {"the_crystal's_bound_charge_by_formal_charges": "0.04 e on each face of the cell (1 μC/cm²), positive on the top"}, "levels_eV": {"the_top's_vacuum_over_the_bottom's": {"r²SCAN+rVV10": 0.04, "r²SCAN": 0.04, "PBEsol": 0.06, "LDA": 0.06}, "about_the_edges": "Against the vacuum beside each face. The film's own edges are its last filled and first empty levels, wherever in the film they lie. The crystal's edges are those of the bulk, placed by the mean potential at the middle layers' cations, so they leave out surface states and confinement.", "the_film's_own_edges": {"r²SCAN+rVV10": {"top": {"ionisation_energy": 6.68, "electron_affinity": 2.47}, "bottom": {"ionisation_energy": 6.63, "electron_affinity": 2.42}, "gap": 4.21}, "one-shot HSE06": {"top": {"ionisation_energy": 7.44, "electron_affinity": 1.97}, "bottom": {"ionisation_energy": 7.39, "electron_affinity": 1.92}, "gap": 5.47}}, "the_crystal's_edges": {"r²SCAN+rVV10": {"top": {"ionisation_energy": 7.44, "electron_affinity": 2.64}, "bottom": {"ionisation_energy": 7.4, "electron_affinity": 2.6}, "gap": 4.8}, "one-shot HSE06": {"top": {"ionisation_energy": 8.15, "electron_affinity": 2.14}, "bottom": {"ionisation_energy": 8.11, "electron_affinity": 2.1}, "gap": 6.01}}}, "r²SCAN+rVV10_structure": {"about": "Coordinations are Hoppe's effective ones, with their weighted bond lengths. An anion's charge is Bader's, with its hydrogens'. A face's anions are those down to 1.2 Å under its outer layer of cations.", "space_group_within_0.05_A": "P3m1", "its_cut_leaves_two_like_faces": false, "the_crystal": {"coordination": 7.0, "bond_A": 2.17, "bader_charge_e": 2.68, "anions": ["3 O on 3 cations at 2.12 Å, -1.33 e", "5 O on 4 cations at 2.22 Å, -1.35 e"]}, "layers_of_cations_from_the_top": {"coordination": [6.1, 7.0, 7.1, 7.1, 6.0], "bond_A": [2.172, 2.164, 2.17, 2.167, 2.169], "bader_charge_e": [2.66, 2.68, 2.68, 2.68, 2.66]}, "spacings_between_them_A": [2.789, 2.832, 2.828, 2.785], "their_changes_from_the_crystal's_percent": [-1.4, 0.1, 0.0, -1.5], "each_face's_anions_and_any_foreign_ones_inside": {"top": ["7 O on 3 cations at 2.19 Å, -1.34 e", "1 O on 4 cations at 2.23 Å, -1.35 e"], "bottom": ["4 O on 3 cations at 2.26 Å, -1.34 e", "4 O on 4 cations at 2.21 Å, -1.33 e"]}, "cell_A": [[7.375, 0.0, 0.0], [3.688, 6.387, 0.0], [0.0, 0.0, 26.9]], "fractional_positions": {"O": "0.6667 0.6667 0.7400; 0.1553 0.1553 0.7307; 0.1553 0.6894 0.7307; 0.6894 0.1553 0.7307; 0.3333 0.3333 0.6891; 0.8137 0.8137 0.6773; 0.8137 0.3726 0.6773; 0.3726 0.8137 0.6773; 0.0000 0.0000 0.6361; 0.4872 0.4872 0.6264; 0.4872 0.0257 0.6264; 0.0257 0.4872 0.6264; 0.6667 0.6667 0.5845; 0.1471 0.1471 0.5742; 0.1471 0.7058 0.5742; 0.7058 0.1471 0.5742; 0.3333 0.3333 0.5315; 0.8199 0.8199 0.5199; 0.8199 0.3602 0.5199; 0.3602 0.8199 0.5199; 0.0000 0.0000 0.4801; 0.4795 0.4795 0.4690; 0.4795 0.0411 0.4690; 0.0411 0.4795 0.4690; 0.6667 0.6667 0.4250; 0.1539 0.1539 0.4153; 0.1539 0.6922 0.4153; 0.6922 0.1539 0.4153; 0.3333 0.3333 0.3730; 0.8152 0.8152 0.3637; 0.8152 0.3696 0.3637; 0.3696 0.8152 0.3637; 0.0000 0.0000 0.3216; 0.4863 0.4863 0.3123; 0.4863 0.0274 0.3123; 0.0274 0.4863 0.3123; 0.6667 0.6667 0.2667; 0.1495 0.1495 0.2600; 0.1495 0.7009 0.2600; 0.7009 0.1495 0.2600", "Hf": "0.0000 0.0000 0.7106; 0.9908 0.5046 0.7050; 0.5046 0.9908 0.7050; 0.5046 0.5046 0.7050; 0.3333 0.3333 0.6068; 0.3278 0.8361 0.6014; 0.8361 0.3278 0.6014; 0.8361 0.8361 0.6014; 0.6667 0.6667 0.5003; 0.6618 0.1691 0.4965; 0.1691 0.6618 0.4965; 0.1691 0.1691 0.4965; 0.0000 0.0000 0.3959; 0.9950 0.5025 0.3911; 0.5025 0.9950 0.3911; 0.5025 0.5025 0.3911; 0.3333 0.3333 0.2929; 0.3240 0.8380 0.2874; 0.8380 0.3240 0.2874; 0.8380 0.8380 0.2874"}}, "run_times": ["a crystal's r²SCAN+rVV10 relaxation in VASP, with steps from PET-MAD, 7 runs (12 atoms): 264 to 920 s each on 8 vCPUs (AMD EPYC).", "a search of the faces with the learned potential PET-MAD, 2 runs (60 atoms): 593 to 1,313 s each on 16 vCPUs (AMD EPYC).", "a film's r²SCAN+rVV10 relaxation in VASP, with steps from PET-MAD, 6 runs (60 atoms): 687 to 2,300 s each on 16 vCPUs (AMD EPYC, Intel Xeon).", "relaxations with the learned potential PET-MAD (60 atoms): 119 s on 8 vCPUs (AMD EPYC).", "a film's single points in VASP, in r²SCAN+rVV10, r²SCAN, PBEsol and the LDA, with Bader's charges by critic2 (60 atoms): 867 s on 16 vCPUs (AMD EPYC).", "a film's one-shot HSE06 single point in VASP, after one in r²SCAN+rVV10 (60 atoms): 1,470 s on 16 vCPUs (AMD EPYC).", "a crystal's single points in VASP, in r²SCAN+rVV10, r²SCAN, PBEsol and the LDA, with Bader's charges by critic2, 3 runs (12 atoms): 249 to 277 s each on 8 vCPUs (AMD EPYC).", "a crystal's one-shot HSE06 single point in VASP, after one in r²SCAN+rVV10, 4 runs (12 atoms): 135 to 282 s each on 8 vCPUs (AMD EPYC).", "a crystal's r²SCAN+rVV10 relaxation in VASP, with steps from PET-MAD, 3 runs (12 to 24 atoms): 415 to 482 s each on 16 vCPUs (AMD EPYC).", "a crystal's single points in VASP, in r²SCAN+rVV10, r²SCAN, PBEsol and the LDA, with Bader's charges by critic2 (12 atoms): 176 s on 16 vCPUs (AMD EPYC)."]}